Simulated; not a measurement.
{"formula": "Sr8Rh3TaO16", "space_group": "I-4", "property": "band gap", "method": {"name": "HSE06, without phonons or spin–orbit coupling", "program": "dft", "known_error": "In our one test on a magnet of a 4d or 5d metal HSE06's gap was about 2 eV wider than the measured one, and in 44 magnetic insulators of 3d metals it missed by 0.7 eV on average."}, "notes": ["Whether the gap is direct is left open, since the calculated cell is nearly 4 copies of a smaller one, whose bands it folds together.", "HSE06 with spin–orbit coupling isn't set up here for magnets.", "Spin–orbit coupling, which is left out, may change this gap.", "An atomic sphere holds only a third to three quarters of a 4d or 5d ion's spin.", "The remaining notes are on the crystal's structure and ground state.", "Without a U, r²SCAN can turn an insulating oxide or halide with moments into a metal.", "The magnetic orders were compared without spin–orbit coupling, which is strong on Rh, and can change which is lowest.", "r²SCAN can give a metal moments that are too large, or that the real one lacks, and can choose the wrong order."], "caution": "Some of these results are doubtful; see the notes after them.", "values": {"band_gap_eV": 0.36, "gap_type": null, "least_direct_gap_eV": null, "band_gap_with_spin_orbit_eV": null, "sizes_of_the_largest_moments_within_atomic_spheres_μB": {"Rh": 0.56, "O": 0.1}}, "structure": {"cell": {"a": 5.515, "c": 25.585}, "sites": [["Sr", "4e", 0, 0, 0.1753], ["Sr", "4e", 0, 0, 0.3247], ["Sr", "4f", 0, 0.5, 0.0734], ["Sr", "4f", 0, 0.5, 0.5721], ["Rh", "2a", 0, 0, 0], ["Rh", "2b", 0, 0, 0.5], ["Rh", "2c", 0, 0.5, 0.25], ["Ta", "2d", 0, 0.5, 0.75], ["O", "4e", 0, 0, 0.0805], ["O", "4e", 0, 0, 0.4195], ["O", "4f", 0, 0.5, 0.1686], ["O", "4f", 0, 0.5, 0.6706], ["O", "8g", 0.2089, 0.2911, 0.0002], ["O", "8g", 0.2362, 0.2407, 0.75]], "relaxed_in": "r²SCAN", "starting_structure": "a guess, made by putting other elements into another crystal's structure, and relaxing or resizing it with learned potentials"}, "ground_state": {"method": "r²SCAN", "program": "dft", "energy_above_hull_meV_per_atom": 2, "band_gap_eV": 0.0, "band_gap_with_spin_orbit_eV": 0.0, "magnetic_order": "ferromagnetic", "kind_of_order_is_decided_in_this_method": false}, "notes_on_the_results": {"notes": ["HSE06's state is the lower of two that were found with the d or f orbitals filled differently, by 7 meV per atom.", "HSE06's run for the gap ends with other moments than the ground state's: the net moment per formula unit goes from 1.64 to 2.00 μB.", "HSE06 can hold up moments and open a false gap in a compound of a 4d or 5d metal that is really a metal, as many ruthenates and molybdates are.", "The remaining notes are on the crystal's structure and ground state.", "The magnetic order is undecided, since the lowest states are too close to rank with confidence."]}, "run_times": {"this_property": ["HSE06 single point with band energies, 6 runs (28 atoms, 75 k-points, spin-polarised): from 18 min (bands at 9 k-points) to 37 min (bands at 14 k-points) on 32 vCPUs (AMD EPYC), summing to 2.9 h.", "PBEsol+U single point, 3 runs (28 atoms, 9 k-points, spin-polarised): 28 to 52 s each on 4 vCPUs (AMD EPYC), summing to 2.2 min.", "PBEsol+U search for the lowest filling of the orbitals (28 atoms, 9 k-points, spin-polarised, light settings): 6.6 min on 4 vCPUs (AMD EPYC).", "PBEsol+U single point (28 atoms, 9 k-points, spin-polarised): 42 s on 4 vCPUs (AMD EPYC).", "Together these used 92 vCPU-hours."]}}